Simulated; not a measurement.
{"formula": "CaRhTeO6", "space_group": "P-31c", "property": "effective masses", "method": {"name": "r²SCAN without spin–orbit coupling or phonons, as the bare bands' conductivity masses, averaged over each edge's carriers at 300 K", "program": "The DFT code and BoltzTraP2 26.3.1"}, "notes": ["A carrier's mass is the harmonic mean over directions.", "The distance to the next band is the least at one k-point, among the states within 0.1 eV of the edge.", "The masses are averaged over magnetic domains.", "A density-of-states mass is that of one band with both spins which would hold as many carriers.", "Spin–orbit coupling on its heavy atoms can change the masses markedly.", "The moments are held in their order, which a real crystal may have lost at 300 K. Another order, even of nearly the same energy, can halve or double a heavy mass.", "The remaining notes are on the crystal's structure and ground state.", "The magnetic orders were compared without spin–orbit coupling, which is strong on Rh, and can change which is lowest.", "r²SCAN can choose the wrong magnetic order, or give one to a crystal that really has none."], "caution": "Some of these results are doubtful; see the notes after them.", "values": {"electron_mass_mₑ": 5.6, "electron_masses_by_direction_mₑ": {"in the ab plane": 5.1, "along c": 6.9}, "electron_density_of_states_mass_mₑ": 3.0, "effective_density_of_conduction_states_at_300_K_per_cm3": 1.3e+20, "conduction_bottom_at": "Γ", "distance_to_the_next_conduction_band_of_its_spin_eV": 0.0, "distance_to_the_conduction_bottom_of_the_other_spin_eV": 2.26, "hole_mass_mₑ": 3.9, "hole_masses_by_direction_mₑ": {"in the ab plane": 3.0, "along c": 10}, "hole_density_of_states_mass_mₑ": 4.5, "effective_density_of_valence_states_at_300_K_per_cm3": 2.4e+20, "valence_top_at": "M", "distance_to_the_next_valence_band_of_its_spin_eV": 0.0, "distance_to_the_valence_top_of_the_other_spin_eV": 0.21}, "structure": {"cell": {"a": 5.178, "c": 10.044}, "sites": [["Ca", "2b", 0, 0, 0], ["Rh", "2c", "1/3", "2/3", 0.25], ["Te", "2d", "2/3", "1/3", 0.25], ["O", "12i", 0.0073, 0.3696, 0.6433]], "relaxed_in": "r²SCAN", "starting_structure": "a calculated one from the Alexandria database"}, "ground_state": {"method": "r²SCAN", "program": "dft", "energy_above_hull_meV_per_atom": 16, "magnetic_order": "ferromagnetic", "kind_of_order_is_decided_in_this_method": false}, "notes_on_the_results": {"notes": ["The gap of these bands, 0.23 eV, is well under HSE06's, 1.69, but HSE06 can overstate the gaps of such compounds, so either may be the nearer.", "The real crystal may be a metal, without these band edges.", "The remaining notes are on the crystal's structure and ground state.", "The magnetic order is undecided, since the lowest states are too close to rank with confidence.", "The gap depends on the order: in r²SCAN and on the same k-points, another state, with opposed spins and no net moment, has a gap that is 0.12 eV wider.", "A distortion to a lower symmetry strains the crystal by up to 1.3% and shifts atoms by up to 0.05 Å, which is averaged out in the structure that is given.", "Without a U, the gap in r²SCAN of a compound with moments on an open d shell can be several times too narrow."], "on_the_method": {"known_error": "We have no test on magnets or on bands as narrow as its electrons' and holes', whose masses depend strongly on the functional, and whose real carriers often hop as small polarons."}}, "run_times": {"this_property": ["r²SCAN single point with band energies, 5 runs (18 atoms, 180 k-points, spin-polarised): from 19 s (bands at 65 k-points) to 52 s (bands at 320 k-points) on 16 vCPUs (AMD EPYC), summing to 3.5 min.", "BoltzTraP2, band interpolation and Boltzmann transport (18 atoms, 10 bands, 585 irreducible k-points): 10 s on 4 vCPUs (AMD EPYC).", "Together these used 56 vCPU-minutes."]}}